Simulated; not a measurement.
{"formula": "Rb3TlCr2Br9", "space_group": "P-3m1", "property": "magnetic ground state among collinear orders", "method": {"name": "r²SCAN+U+rVV10 (U = 1 eV on Cr)", "program": "dft", "known_error": "On oxides and halides with a U in our tests, it told rightly whether a magnet has a net moment or is an antiferromagnet in 158 of 184, missed measured ordered moments by 0.3 μB on average, and gave an order to 10 of 11 that really have none. Its competing phases and elements may have used any of our builds. Put on one zero, their energies agreed within 0.13 meV per atom in nine of ten, but about one magnetic run in fifty ended in another state."}, "notes": ["The moments are spins alone, and a site's is that within a sphere whose radius is about 0.4 of its atom's shortest bond.", "A label such as Br1 counts that element's sites, in the structure's order.", "The values with spin–orbit coupling rest on a further run, with no atom moved and the spins started along c. All the others leave it out."], "caution": "Some of these results are doubtful; see the notes after them.", "structure": {"cell": {"a": 7.502, "c": 10.107}, "sites": [["Rb", "1a", 0, 0, 0], ["Rb", "2d", "1/3", "2/3", 0.2913], ["Tl", "1b", 0, 0, 0.5], ["Cr", "2d", "1/3", "2/3", 0.8478], ["Br", "3e", 0.5, 0, 0], ["Br", "6i", 0.1732, 0.8268, 0.708]], "relaxed_in": "r²SCAN+U+rVV10 (U = 1 eV on Cr)", "starting_structure": "a calculated one from the Alexandria database"}, "values": {"magnetic_order": "antiferromagnetic", "kind_of_order_is_decided_in_this_method": false, "net_moment_μB_per_formula_unit": 0.0, "site_moments_μB": {"Cr": [3.28, -3.28], "Br1": [0.03, -0.03, 0.0], "Br2": [0.03, -0.03]}, "with_spin_orbit": {"sizes_of_spin_moments_μB": {"Cr": 3.28}}, "without_it_on_the_same_k_points": {"sizes_of_spin_moments_μB": {"Cr": 3.28}}, "list_of_orders": [{"order": "the ground state's order (spins opposed in 1/3 of the Cr–Cr pairs at 5.31 Å and 2/3 at 8.24 Å)", "energy_meV_per_magnetic_atom": -0.2}, {"order": "parallel spins", "energy_meV_per_magnetic_atom": 0}, {"order": "spins opposed in 1/3 of the Cr–Cr pairs at 5.31 Å and 1/3 at 8.24 Å", "energy_meV_per_magnetic_atom": 19.3}, {"order": "spins opposed in half of the Cr–Cr pairs at 5.31 Å and 1/3 at 8.24 Å", "energy_meV_per_magnetic_atom": 21}, {"order": "spins opposed in all of the Cr–Cr pairs at 5.31 Å and none at 8.24 Å", "energy_meV_per_magnetic_atom": 137}]}, "ground_state": {"method": "r²SCAN+U+rVV10", "program": "dft", "energy_above_hull_meV_per_atom": 63}, "notes_on_the_results": {"notes": ["By their coarse meshes of k-points, the list's energies can be several meV off.", "The magnetic order is undecided, since the lowest states are too close to rank with confidence. One of them has a net moment of 7.0 μB per formula unit, and the values are for another. Spins are opposed in 1/3 of the Cr–Cr pairs at 5.31 Å and in 2/3 at 7.50 Å. The spins form alternating (011) layers, 5.5 Å apart. The pairs that Br bridges at over 140° are Cr–Br–Cr at 5.31 Å (180°), 1/3 opposed.", "This is the lowest state found from nine collinear starts. The list's distances and energies, per Cr, are from rougher runs with fewer k-points, on the structure to which parallel spins first relaxed. With the two compared states relaxed and with the full k-points, this state lies 1.7 meV per Cr below parallel spins. The list leaves out further states, from +26 up.", "Parallel spins gain 11.2 meV per Cr by a distortion that changes the crystal's symmetry, to which an opposed order led, and the comparison allows for that.", "In its magnetic order, a distortion strains the crystal by up to 0.9% and shifts atoms by up to 0.03 Å, which is averaged out in the structure that is given. Before that averaging, Cr has 6 Br at 2.47 to 2.67 Å.", "The electrons with a U may settle in several states, and this is the lowest that a search found in this cell.", "The crystal comes out as a metal with its U, which suits insulators: a U favours moments, and an order of charges or orbitals that would open a gap can be missed."]}}